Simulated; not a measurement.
{"formula": "CrRh2Pt", "space_group": "I-4m2", "property": "electric field gradients and quadrupole couplings", "method": {"name": "r²SCAN", "program": "dft", "known_error": "These runs use the DFT code's usual PAW data, as the ground state did."}, "notes": ["The gradients are for atoms at rest. Vzz is the tensor's principal value of largest size. A site's number counts its element's sites in the structure's order.", "Spin–orbit coupling is left out, which can move the gradients at and beside Pt. In our tests it moved some heavy elements' by next to nothing, and Bi's in Bi₂Se₃ by over half.", "We haven't compared a gradient at Pt with measurement, so the known error doesn't cover it.", "The gradients are those of the magnetic state, whose order, uneven filling of the orbitals or slight distortion can give a site a gradient or an asymmetry that the structure's symmetry forbids. Where it makes a site's atoms differ, the largest is given.", "The remaining notes are on the crystal's structure and ground state.", "r²SCAN puts the magnetic metals Cr, Fe and Co too low in energy beside many of their compounds, so one that has been made can seem unstable, most of all where that element is among its competing phases.", "r²SCAN can give a metal moments that are too large, or that the real one lacks, and can choose the wrong order."], "caution": "Some of these results are doubtful; see the notes after them.", "values": {"sites": {"Cr": {"Vzz_1e21_V_per_m2": null}, "Rh1": {"Vzz_1e21_V_per_m2": -2.75, "asymmetry": 0.0}, "Rh2": {"Vzz_1e21_V_per_m2": 1.42, "asymmetry": 0.0}, "Pt": {"Vzz_1e21_V_per_m2": 3.3, "asymmetry": 0.0, "Vzz_axis": "along c"}}}, "structure": {"cell": {"a": 3.814, "c": 7.7}, "sites": [["Cr", "2a", 0, 0, 0], ["Rh", "2b", 0, 0, 0.5], ["Rh", "2c", 0, 0.5, 0.25], ["Pt", "2d", 0, 0.5, 0.75]], "relaxed_in": "r²SCAN", "starting_structure": "a calculated one from the Alexandria database"}, "ground_state": {"method": "r²SCAN", "program": "dft", "energy_above_hull_meV_per_atom": 44, "magnetic_order": "antiferromagnetic"}, "notes_on_the_results": {"notes": ["In 10²¹ V/m², Vzz comes out as +0.16 (asymmetry 0.00) at Cr. That isn't given as a value, since it changes much with the k-points.", "By Löwdin's projections in the DFT code, Pt's d orbitals hold 8.86 electrons, and dxy + dx²−y² − (dxz + dyz)/2 − dz² is −0.03, with z along the axis of Vzz. These counts move charge from anions to cations, so they compare only between sites with like neighbours, and to about 0.03 electron. A positive imbalance makes Vzz more positive, but uneven p orbitals, which aren't counted, often outweigh it.", "The gradient at Pt is what is left of large parts that cancel.", "At Rh1 and Rh2, a coarser mesh of k-points may change the gradient by up to a quarter, or by 0.04 × 10²¹ V/m² where it is small.", "The remaining notes are on the crystal's structure and ground state.", "Another structure of this formula, one from Alexandria in space group P4/mmm, lies 42 meV per atom below the crystal."]}, "run_times": {"this_property": ["r²SCAN single point with electric field gradients, 3 runs (8 atoms, 3,388 k-points, spin-polarised): 76 s to 2.4 min each on 16 vCPUs (Intel Xeon), summing to 5.5 min.", "r²SCAN search for the lowest filling of the orbitals with electric field gradients (8 atoms, 3,388 k-points, spin-polarised): 2.8 min on 16 vCPUs (Intel Xeon).", "r²SCAN single point with electric field gradients on a coarser k-mesh as a check, 3 runs (8 atoms, 1,690 k-points, spin-polarised): 2.5 to 5.5 min each on 4 vCPUs (Intel Xeon), summing to 11 min.", "r²SCAN search for the lowest filling of the orbitals with electric field gradients on a coarser k-mesh as a check (8 atoms, 1,690 k-points, spin-polarised): 2.8 min on 4 vCPUs (Intel Xeon).", "r²SCAN single point (8 atoms, 810 k-points, spin-polarised): 2.2 min on 4 vCPUs (Intel Xeon).", "Together these used 3.3 vCPU-hours."]}}